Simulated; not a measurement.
{"formula": "CuRh2O4", "space_group": "I4_1/amd", "property": "phonon-limited electrical resistivity", "method": {"name": "An attempt at harmonic phonons and their coupling to each spin's electrons by linear response in PBEsol, without spin–orbit coupling, and then at the Boltzmann equation with the spins held as they came out, whose result our own script scales to the converged plasma energies", "program": "dft"}, "notes": ["Magnons and disorder of the spins are left out. They add to the resistivity and mix the two spins' currents, the more so the nearer the ordering temperature is, which isn't calculated here.", "These numbers are for spins that are held in order, which can itself make directions differ. If the real crystal orders only below 300 K, or not at all, then at 300 K its current isn't polarised, and any disordered moments may scatter more than the phonons do.", "It's in PBEsol since we don't run r²SCAN's linear response on magnets.", "The remaining notes are on the crystal's structure and ground state.", "A real form can lie above another if it is made at high pressure or temperature. DFT can also misrank two forms, as r²SCAN puts rutile above anatase, and hcp Co above bcc.", "r²SCAN binds monovalent Cu in oxides too weakly against divalent Cu and the metal, by about 0.1 eV for each Cu atom in our test against measurement. So it makes Cu₂O unstable against CuO and Cu, though the real one is stable.", "Without a U, r²SCAN can turn an insulating oxide or halide with moments into a metal.", "r²SCAN can give a metal moments that are too large, or that the real one lacks, and can choose the wrong order."], "caution": "Some of these results are doubtful; see the notes after them.", "values": {"resistivity_300K_microohm_cm": null}, "structure": {"origin_choice": 2, "cell": {"a": 6.155, "c": 8.045}, "sites": [["Cu", "4a", 0, 0.75, 0.125], ["Rh", "8d", 0, 0, 0.5], ["O", "16h", 0, 0.0326, 0.2473]], "relaxed_in": "r²SCAN", "starting_structure": "a measured one from the Crystallography Open Database"}, "measured": ["The measured Néel temperature of its Cu atoms is 23.5 K, by heat capacity, on a polycrystal (Ge et al., arXiv:1706.05881, 2017)."], "ground_state": {"method": "r²SCAN", "program": "dft", "energy_above_hull_meV_per_atom": 19, "magnetic_order": "ferromagnetic"}, "notes_on_the_results": {"notes": ["No value is given. Its moments change by 100% with the smearing and k-points of the linear response, so they are too fragile for it.", "Its electrons' mean free path would be only a few atomic spacings, where the Boltzmann equation fails. The run's numbers follow all the same. They may be far off.", "The DFT code relaxed the crystal again in PBEsol, starting from the ground state's magnetic order, where its volume is 0.4% smaller, its cell's proportions change by 8%, its atoms move by up to 0.13 Å and its space group becomes Fd-3m. The moments within its atoms' spheres are 8% below the ground state's, and its net moment is 0.97 μB per formula unit, against the ground state's 1.00. Linear response gave its harmonic phonons and their coupling to each spin's electrons, on a mesh that stands for a supercell 12 Å wide.", "With the spins held as they came out, the Boltzmann equation gives a perfect crystal 431 μΩ cm from phonons at 300 K. The mean free path, weighted by the current, is 0.388 nm. That is so short that a real crystal's resistivity would begin to saturate.", "Carriers, in PBEsol: those of each spin have a plasma energy of 1.49 eV and 0.82 states per eV per atom, with λ = 1.74 and λ_tr = 1.73. λ_tr counts each collision by how much it turns the current.", "The two spins conduct alike along every direction, so the current isn't polarised.", "By Drude's formula, the resistivity is scaled from the plasma energies on the Fermi surface's mesh to the converged ones. On half as many points along each axis of that mesh, it differs by 1%. For a spin that carries much of the current, the density of states on the mesh for the Fermi surface is 4% below the converged one, so λ is probably about as much too low. The phonons' own mesh wasn't refined.", "The remaining notes are on the crystal's structure and ground state.", "The crystal lies 19 meV per atom above another structure of this formula, one built by analogy with a form of NaRh₂O₄, in space group Pnma."], "on_the_method": {"known_error": "It leaves out magnons and disorder of the spins, and in our tests it gave 0.24 to 0.79 times the measured resistivities of seven magnets that are ordered at 300 K, and Fe's current a polarisation of 21%, against 77% measured in a film (arXiv:2412.20531). Those runs had passed the checks that this one failed."}}, "run_times": {"this_property": ["PBEsol single point (14 atoms, 75 k-points, spin-polarised): 10 s on 4 vCPUs (Intel Xeon).", "PBEsol relaxation, 3 runs (14 atoms, spin-polarised): from 11 s (7×7×7 k-mesh, 2 steps) to 18 s (600 k-points, 2 steps) on 16 vCPUs (Intel Xeon), summing to 43 s.", "PBEsol DFPT electron–phonon coupling with its ground state and Boltzmann resistivity (14 atoms, 6×6×6 k-mesh, 2×2×2 q-mesh, 14×14×14 fine k- and q-mesh, spin-polarised): 2.8 h on 60 vCPUs (Intel Xeon).", "Together these used 168 vCPU-hours."]}}